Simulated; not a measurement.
{"formula": "YFe4Zn", "space_group": "F-43m", "property": "electric field gradients and quadrupole couplings", "method": {"name": "r²SCAN", "program": "dft", "known_error": "In our tests on 74 crystals, none a known magnet or with a U, 83 quadrupole couplings lay typically 10% from the measured ones, but small ones can be far off, and in four salts with nearly degenerate d orbitals Fe's Mössbauer splittings were mostly 1.6 to 3 times too large."}, "notes": ["The gradients are for atoms at rest. Vzz is the tensor's principal value of largest size.", "The gradients are those of the magnetic state, whose order, uneven filling of the orbitals or slight distortion can give a site a gradient or an asymmetry that the structure's symmetry forbids. Where it makes a site's atoms differ, the largest is given.", "The remaining notes are on the crystal's structure and ground state.", "r²SCAN puts the magnetic metals Cr, Fe and Co too low in energy beside many of their compounds, so one that has been made can seem unstable, most of all where that element is among its competing phases.", "r²SCAN can give a metal moments that are too large, or that the real one lacks, and can choose the wrong order."], "values": {"sites": {"Y": {"Vzz_1e21_V_per_m2": 0.0}, "Fe": {"Vzz_1e21_V_per_m2": -8.04, "asymmetry": 0.0, "Vzz_axis": "along ⟨111⟩"}, "Zn": {"Vzz_1e21_V_per_m2": 0.0}}}, "structure": {"cell": {"a": 7.095}, "sites": [["Y", "4a", 0, 0, 0], ["Fe", "16e", 0.6247, 0.6247, 0.6247], ["Zn", "4c", 0.25, 0.25, 0.25]], "relaxed_in": "r²SCAN", "starting_structure": "a calculated one from the Alexandria database"}, "ground_state": {"method": "r²SCAN", "program": "dft", "energy_above_hull_meV_per_atom": 184, "magnetic_order": "ferromagnetic"}, "notes_on_the_results": {"notes": ["Among the atoms of Fe, Vzz lies along 4 different directions.", "By Löwdin's projections, Fe's d orbitals hold 6.79 electrons, and dxy + dx²−y² − (dxz + dyz)/2 − dz² is −0.05, with z along the axis of Vzz. These counts move charge from anions to cations, so they compare only between sites with like neighbours, and to about 0.03 electron. A positive imbalance makes Vzz more positive, but uneven p orbitals, which aren't counted, often outweigh it."]}, "run_times": {"this_property": ["r²SCAN single point with electric field gradients, 2 runs (6 atoms, spin-polarised): 67 s (13×13×13 k-mesh) and 90 s (16×16×16 k-mesh) on 4 vCPUs (Intel Xeon).", "r²SCAN single point (6 atoms, 1,024 k-points, spin-polarised): 42 s on 4 vCPUs (Intel Xeon).", "Together these used 13 vCPU-minutes."]}}